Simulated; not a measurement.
{"series": "Reduction of M(IV) with 2 × fluoride, at a net charge of −1, to M(III), with no proton", "what_changes": "the element M", "about": "These values are gathered from the members' own records, and the series may have further members that aren't given here. A pair of members is compared in the methods that have both. The methods disagree on it if two put it in opposite orders, each by more than any stated margin, and it's otherwise too close to tell if one is within that margin. Signs are counted likewise. A percentage is null where the mean size is within the margin. Agreement between methods doesn't show that they're right.", "quantities": [{"quantity": "standard potential against the hydrogen electrode, in V, with 12 outer waters", "methods_and_checks": ["Single points in def2-TZVPD and SMD water, with any CCSD(T) in a local approximation (DLPNO) and near its basis limit, on B3LYP-D4's structures and vibrations of the lowest forms that a learned potential proposed, at 25 °C. Any CCSD(T) has ωB97M-V's outer waters. All methods share their arrangements, which scatter by about 6 kJ/mol a solute, so small differences between members may be chance. Against 76 potentials that were measured, or follow from measured constants, ωB97M-V's values with 12 outer waters were 0.20 V off on average (34% of their mean size), with a mean error of +0.12. The other methods' average misses were: PBE0-D3(BJ) 0.19, r²SCAN-D4 0.31, CCSD(T) 0.08 (on 12). Between like-charged cases that differ only in the ion or the ligand, the 104 changes were off by 35% of their measured mean size, and 96% of the 83 of 0.2 V or more had the right sign. Within one oxidation state, the 46 changes were off by 14% of their measured mean size, and 100% of the 35 of 0.2 V or more had the right sign. The check of ωB97M-V, whose marks were 0.3 V, 50% and 85%, was passed."], "members": [{"member": "Ti", "note": "[TiF₂(OH)₃(H₂O)]⁻ + e⁻ ⇌ [TiF₂(OH)₃(H₂O)]²⁻.", "ωB97M-V": -0.78, "PBE0-D3(BJ)": -0.9, "r²SCAN-D4": -1.39}, {"member": "Ru", "note": "[RuF₂(OH)₃(H₂O)]⁻ + e⁻ ⇌ [RuF₂(OH)₃(H₂O)]²⁻.", "ωB97M-V": 0.39, "PBE0-D3(BJ)": 0.14, "r²SCAN-D4": -0.21}], "agreement": {"margin": 0.05, "all methods": {"on_each_member's_sign": {"agree": 1, "disagree": 1}, "on_each_pair's_order": {"agree": 1, "disagree": 0}}, "PBE0-D3(BJ) against ωB97M-V": {"on_each_member's_sign": {"agree": 2, "disagree": 0}, "on_each_pair's_order": {"agree": 1, "disagree": 0}, "mean_difference": -0.185, "mean_absolute_difference_as_percent_of_the_mean_size": 31.6, "mean_absolute_difference_in_changes_between_members_as_percent_of_their_mean_size": 11.1}, "r²SCAN-D4 against ωB97M-V": {"on_each_member's_sign": {"agree": 1, "disagree": 1}, "on_each_pair's_order": {"agree": 1, "disagree": 0}, "mean_difference": -0.605, "mean_absolute_difference_as_percent_of_the_mean_size": 103.4, "mean_absolute_difference_in_changes_between_members_as_percent_of_their_mean_size": 0.9}}}, {"quantity": "standard potential against the hydrogen electrode, in V, with no outer waters", "methods_and_checks": ["Single points in def2-TZVPD and SMD water, with any CCSD(T) in a local approximation (DLPNO) and near its basis limit, on B3LYP-D4's structures and vibrations of the lowest forms that a learned potential proposed, at 25 °C. Each species' form was chosen by ωB97M-V, allowing for outer waters, and so needn't be its lowest without them, or in another method. Against 76 potentials that were measured, or follow from measured constants, ωB97M-V's values with no outer waters were 0.47 V off on average (83% of their mean size), with a mean error of +0.43. The other methods' average misses were: PBE0-D3(BJ) 0.36, r²SCAN-D4 0.27, LC-ωPBE-D3(BJ) 0.44, CCSD(T) 0.29 (on 12). Between like-charged cases that differ only in the ion or the ligand, the 104 changes were off by 29% of their measured mean size, and 99% of the 83 of 0.2 V or more had the right sign. Within one oxidation state, the 46 changes were off by 18% of their measured mean size, and 100% of the 35 of 0.2 V or more had the right sign. The check of ωB97M-V, whose marks were 0.3 V, 50% and 85%, was missed."], "members": [{"member": "Ti", "note": "[TiF₂(OH)₃(H₂O)]⁻ + e⁻ ⇌ [TiF₂(OH)₃(H₂O)]²⁻.", "ωB97M-V": -1.37, "PBE0-D3(BJ)": -1.73, "r²SCAN-D4": -2.2, "LC-ωPBE-D3(BJ)": -1.45}, {"member": "Ru", "note": "[RuF₂(OH)₃(H₂O)]⁻ + e⁻ ⇌ [RuF₂(OH)₃(H₂O)]²⁻.", "ωB97M-V": -0.11, "PBE0-D3(BJ)": -0.61, "r²SCAN-D4": -0.97, "LC-ωPBE-D3(BJ)": -0.4}], "agreement": {"margin": 0.05, "all methods": {"on_each_member's_sign": {"agree": 2, "disagree": 0}, "on_each_pair's_order": {"agree": 1, "disagree": 0}}, "PBE0-D3(BJ) against ωB97M-V": {"on_each_member's_sign": {"agree": 2, "disagree": 0}, "on_each_pair's_order": {"agree": 1, "disagree": 0}, "mean_difference": -0.43, "mean_absolute_difference_as_percent_of_the_mean_size": 58.1, "mean_absolute_difference_in_changes_between_members_as_percent_of_their_mean_size": 11.1}, "r²SCAN-D4 against ωB97M-V": {"on_each_member's_sign": {"agree": 2, "disagree": 0}, "on_each_pair's_order": {"agree": 1, "disagree": 0}, "mean_difference": -0.845, "mean_absolute_difference_as_percent_of_the_mean_size": 114.2, "mean_absolute_difference_in_changes_between_members_as_percent_of_their_mean_size": 2.4}, "LC-ωPBE-D3(BJ) against ωB97M-V": {"on_each_member's_sign": {"agree": 2, "disagree": 0}, "on_each_pair's_order": {"agree": 1, "disagree": 0}, "mean_difference": -0.185, "mean_absolute_difference_as_percent_of_the_mean_size": 25.0, "mean_absolute_difference_in_changes_between_members_as_percent_of_their_mean_size": 16.7}}}]}